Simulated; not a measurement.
{"step": "Al(N(CH3)2)F* → AlF* + N(CH3)2*", "face": "NiAl(110)", "about": "Part of a network of reactions for the thermal atomic layer deposition of NiAl on itself. The slab was cut from the crystal at rev-vdW-DF2's lattice (a = 2.881 Å), and is 6.2 Å thick, with its lowest 50% of atoms held and Al and Ni outermost. In rev-vdW-DF2 it had the lowest surface energy of 8 endings of 5 low-index faces that aren't polar, each in its smallest cell, at chemical potentials midway between those of the film's equilibria with its two neighbouring solids. In rev-vdW-DF2's tests of this slab with Cl, CO and an adatom, a finer k-mesh than the energies' moved an energy of adsorption by up to 0.02 eV (1.2%), a wider cell (where the site was the same) by 0.01 eV (1.1%), and more held layers by 0.04 eV (2.9%), where the percentages are of those energies' mean size.", "method": "Plane-wave PAW DFT in our DFT code. rev-vdW-DF2 made the structures and vibrations, from starts that learned potentials proposed, and r²SCAN+rVV10, optB88-vdW and RPBE are single points on those structures. optB88-vdW is close kin to rev-vdW-DF2, so their agreement shows little, and RPBE has no dispersion, so it binds large fragments too weakly. A star marks what is adsorbed. Each fragment is alone in its cell on a clean face, where a film that grows is crowded and rough. Energies are electronic, with no zero-point energy unless they say so. The slab is Al32Ni32, with its lowest 32 atoms held, in a cell of 0.94 nm² by 22.5 Å, with a dipole correction. Its k-mesh is 2×2 shifted for structures and 3×3 for energies, which are extrapolated from a Gaussian smearing of 0.2 eV. Each energy had a search for lower electronic states. rev-vdW-DF2's also tested for a magnet, and the other methods have spin only where it found one. Wavenumbers are with the slab held still, so by the reduced mass the stretch of a bond to one of its atoms is too low, by up to about half where that atom is much the lighter. Reactants and products are each at their lowest found, and apart, from runs that aren't among those timed here. Atoms count as bonded within 1.22 times the sum of their covalent radii plus 0.1 Å, and hollows of different stacking aren't told apart.", "search": "The learned potential PET-MAD began 18 scans and 40 guesses with the bonds half made, and refined the lowest, which it also tried at 24 other places. Another learned potential climbed from 32 copies of the lowest tops. DFT tried 2 of the lowest paths, and a lower one may exist. Moves between sites and conformers are taken to be faster than the step. One calculator jumped between all these structures, which is the likely cause of any warning on its trajectory's energy.", "known_errors": ["Against 15 barriers of small molecules on Ru, Rh, Ir and NiAl, derived from measurements (three are those of functionals that match molecular beams, one of them RPBE), the mean absolute error was 0.41 eV (46% of the mean size) in rev-vdW-DF2, 0.50 (55%) in r²SCAN+rVV10, 0.35 (39%) in optB88-vdW and 0.16 (18%) in RPBE. On average rev-vdW-DF2 put the 7 from the gas 0.56 eV (77%) too low, the 5 splittings on the surface 0.29 eV (31%) too low and the 3 recombinations 0.28 eV (22%) too high. In rev-vdW-DF2, 29 differences between them of over 0.2 eV (0.87 on average) were 58% off, and 86% had the right sign. So rev-vdW-DF2 missed our pass mark (0.2 eV and 25%, with differences under 50% off and 85% right in sign). RPBE met it. Trends between faces are barely tested. No measured case had a halogen, a precursor or a large ligand, or was on Mo or a silicide.", "In all 26 whole reactions that were checked against tabulated enthalpies (of metal halides, carbonyls and RuO₄), all four methods put the way from the gaseous precursor to the film too far uphill, by a mean 1.6 to 1.9 eV a molecule (47% to 57% of the mean size). Their spread doesn't show this error, and how it's shared among the steps is unknown.", "A random 162 steps were searched again on PET-MAD alone, about three times as hard and from another seed. In rev-vdW-DF2 its top was over 0.1 eV lower (about 14% of a typical barrier) in 24, and that much higher in 11. Only 10 of the lower ones were converged saddles that lead to the products, and those were at most 0.5 eV lower.", "As a test of the program alone, VASP made r²SCAN+rVV10 single points on the same structures for 1099 steps of smaller fragments without spin. Its barriers differed from our DFT code's by a mean 0.004 eV (0.6% of their mean size), and by at most 0.03."], "outcome": "The top is a saddle that was converged on DFT's forces, with a negative curvature along its mode. DFT relaxations from its two sides gave the structures before and after it. Those could stop at 0.05 eV/Å, so either may be a shelf and no true minimum.", "top_above_the_reactants_eV": {"rev-vdW-DF2": 1.06, "r²SCAN+rVV10": 1.06, "optB88-vdW": 1.1, "RPBE": 1.16, "range": "0.10 eV, 9% of their mean size (0.04 eV without RPBE)"}, "reaction_energy_eV": {"rev-vdW-DF2": 0.87, "r²SCAN+rVV10": 0.94, "optB88-vdW": 0.88, "RPBE": 0.91, "range": "0.07 eV, 8% of their mean size (0.07 eV without RPBE)", "signs": "agree"}, "rates": {"about": "By transition-state theory, at kT/h over the highest in free energy of the top and the two sides, with no tunnelling, diffusion or count of equivalent paths. Where two fragments meet, a constant is per site, and is to be multiplied by both coverages. The adsorbate's atoms vibrate harmonically on a rigid slab, with imaginary modes and those under 50 cm⁻¹ raised to that, which understates the entropy of what is loosely bound.", "°C": [200, 300, 400], "forward": {"rev-vdW-DF2_zero_point_change_to_the_top_eV": -0.04, "rev-vdW-DF2_prefactor_over_the_top_at_300_°C_per_s": "2.7e+12", "log10_rate_constant_per_s": {"rev-vdW-DF2": [1.6, 3.5, 4.8], "r²SCAN+rVV10": [1.5, 3.4, 4.8], "optB88-vdW": [1.1, 3.1, 4.5], "RPBE": [0.4, 2.6, 4.0], "range": [1.2, 0.9, 0.8], "range_without_RPBE": [0.5, 0.4, 0.3]}}, "backward": {"rev-vdW-DF2_zero_point_change_to_the_top_eV": 0.0, "rev-vdW-DF2_prefactor_over_the_top_at_300_°C_per_s": "1.8e+12", "log10_rate_constant_per_s": {"rev-vdW-DF2": [10.2, 10.6, 10.8], "r²SCAN+rVV10": [10.9, 11.2, 11.3], "optB88-vdW": [10.0, 10.4, 10.7], "RPBE": [9.6, 10.1, 10.4], "range": [1.3, 1.1, 0.9], "range_without_RPBE": [0.9, 0.8, 0.6]}}}, "in_rev-vdW-DF2": {"apart": {"Al(N(CH3)2)F*": "Al to 2 Al and 2 Ni; N to 1 Al", "AlF*": "Al to 2 Al and 2 Ni", "N(CH3)2*": "N to 2 Al"}, "along_the_path": {"before": {"eV_against_the_top_on_the_structures_mesh": -1.06, "parting_Al1–N6_Å": 1.93, "bonded": "Al to 2 Al and 2 Ni; N to 1 Al"}, "top": {"eV_against_the_top_on_the_structures_mesh": 0.0, "parting_Al1–N6_Å": 2.85, "bonded": "Al to 2 Al and 2 Ni; N to 1 Al"}, "after": {"eV_against_the_top_on_the_structures_mesh": -0.08, "parting_Al1–N6_Å": 3.33, "bonded": "Al to 2 Al and 2 Ni; N to 1 Al and 1 Ni"}}, "at_the_top": {"bonds_to_the_slab_Å": {"Al1–Ni(s)": [2.33, 2.38], "Al1–Al(s)": [2.69, 2.8], "N6–Al(s)": [1.94]}, "own_bonds_Å": {"C2–N6": 1.47, "N6–C7": 1.47, "Al1–F11": 1.67}, "bader_charge_e": 0.04, "bader_charges_e": {"Al1": 1.6, "C2": 0.3, "N6": -1.31, "C7": 0.3, "F11": -0.88}, "work_function_eV": {"clean": 4.89, "with_it": 4.68}, "d_band_centre_of_the_bonded_atoms_when_clean_eV": -1.53, "largest_move_of_a_slab_atom_Å": 0.15, "wavenumbers_cm-1": "131i 80 94 97 146 161 173 216 236 247 253 284 332 488 806 896 1012 1062 1097 1111 1192 1377 1392 1403 1417 1432 1451 2857 2878 2922 2932 2937 2954", "structure_Å": "Al1 0.00 0.00 1.75; C2 -3.12 1.72 2.64; H3 -3.85 1.14 2.04; H4 -2.83 1.10 3.51; H5 -3.64 2.61 3.02; N6 -1.94 2.08 1.84; C7 -1.05 2.86 2.72; H8 -0.85 2.31 3.66; H9 -1.50 3.84 2.97; H10 -0.07 3.05 2.25; F11 0.04 -0.04 3.42; Al(s) -1.71 1.26 0.10; Al(s) 1.77 -1.22 -0.05; Ni(s) 0.86 1.14 -0.15; Ni(s) -0.79 -1.15 -0.12"}}, "run_times": ["a search for a fragment's poses with the learned potential PET-MAD (75 atoms): 577 s on 16 vCPUs (AMD EPYC).", "a search for a step's saddles with the learned potential PET-MAD (75 atoms): 976 s on 16 vCPUs (AMD EPYC).", "rev-vdW-DF2 search for a saddle and its ends in our DFT code, with the learned potential PET-MAD choosing the steps (75 atoms): 424 s on 16 vCPUs (Intel Xeon).", "rev-vdW-DF2 relaxation of a slab in our DFT code (64 atoms): 23 s on 16 vCPUs (AMD EPYC).", "rev-vdW-DF2 single point on a slab in our DFT code, with a search for lower electronic states, 3 runs (64 to 75 atoms): 11 to 583 s each on 16 vCPUs (AMD EPYC, Intel Xeon).", "r²SCAN+rVV10 single point on a slab in our DFT code, with a search for lower electronic states, 2 runs (64 to 75 atoms): 71 to 145 s each on 16 vCPUs (AMD EPYC).", "optB88-vdW single point on a slab in our DFT code, with a search for lower electronic states, 2 runs (64 to 75 atoms): 18 to 45 s each on 16 vCPUs (AMD EPYC).", "RPBE single point on a slab in our DFT code, with a search for lower electronic states, 2 runs (64 to 75 atoms): 17 to 37 s each on 16 vCPUs (AMD EPYC).", "searches for saddles and their ends with a learned potential, and not DFT (75 atoms): 49 s on one shared H100.", "rev-vdW-DF2 force constants of an adsorbate by finite differences in our DFT code, 2 runs (75 atoms): 383 to 432 s each on 16 vCPUs (AMD EPYC, Intel Xeon)."]}